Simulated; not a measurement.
{"formula": "Ga5As3Se3", "space_group": "Pmm2", "property": "piezoelectric response", "method": {"name": "r²SCAN+rVV10, from the Berry phases and stresses of strained cells, the Born charges and the vibrations at Γ, at 0 K, with the response to a field in r²SCAN", "program": "dft", "known_error": "In our tests of r²SCAN on three crystals like wurtzite, d₃₃ was 2 to 20% from the measured one, and a soft crystal's coefficients, or those whose electrons' and atoms' parts largely cancel, can be much further off."}, "notes": ["The coefficients are the independent ones of one domain, in Voigt's notation, with x along a and y in the plane of a and b. e is for a held strain, and d for a free crystal. Both change sign in the inverted crystal."], "caution": "Some of these results are doubtful; see the notes after them.", "values": {"largest_longitudinal_e_C_per_m2": 0.25, "largest_longitudinal_d_pC_per_N": 2.6, "largest_shear_d_pC_per_N": 5.3, "size_of_hydrostatic_d_pC_per_N": 1.2, "largest_longitudinal_g_mV_m_per_N": 23.2, "largest_thickness_coupling_k2_percent": 0.5, "largest_shear_thickness_coupling_k2_percent": 1.1, "largest_clamped_film_e31f_C_per_m2": 0.17, "largest_harvesting_figure_GPa": 0.28, "e_C_per_m2": {"e15": -0.23, "e24": -0.13, "e31": -0.16, "e32": 0.0, "e33": -0.04}, "d_pC_per_N": {"d15": -5.3, "d24": -3.5, "d31": -1.3, "d32": 0.1, "d33": 0.0}, "elastic_constants_GPa": {"C11": 121, "C12": 13.9, "C13": 35.5, "C22": 116, "C23": 35.5, "C33": 82.2, "C44": 35.6, "C55": 44.0, "C66": 15.3}}, "structure": {"cell": {"a": 3.932, "b": 11.768, "c": 5.62}, "sites": [["Ga", "1a", 0, 0, 0], ["Ga", "2g", 0, 0.3419, 0.0079], ["Ga", "2h", 0.5, 0.1695, 0.5033], ["As", "1c", 0.5, 0, 0.2541], ["As", "2g", 0, 0.1718, 0.7573], ["Se", "1b", 0, 0.5, 0.7553], ["Se", "2h", 0.5, 0.3454, 0.2768]], "relaxed_in": "r²SCAN+rVV10", "starting_structure": "a calculated one, made by putting other elements into a structure from the Materials Project or the Crystallography Open Database and relaxing it with the learned potential PET-OMat"}, "ground_state": {"method": "r²SCAN+rVV10", "program": "dft", "energy_above_hull_meV_per_atom": 7, "magnetic_order": "none"}, "notes_on_the_results": {"notes": ["The longitudinal e is largest in size along (x, y, z) = (0.80, 0.00, 0.60), at −0.25 C/m². Of that, −0.81 comes from the electrons with the atoms held, and +0.56 from the atoms' shifts.", "A plate's most nearly longitudinal thickness vibration has a coupling k² of up to 0.5%, with the plate's normal along (x, y, z) = (0.76, 0.00, 0.65). Along it, the static permittivity with the cell held is 12.2, and the stiffness against stretching is 115 GPa. A shear thickness vibration's k² is up to 1.1%, with the normal along a. Its motion is along (x, y, z) = (0.00, 0.00, 1.00), with an e of 0.23 C/m² in size and a stiffness at zero field of 44.0 GPa. The static permittivity along that normal is 12.9.", "In a film that its substrate holds in the plane, the transverse coefficient e₃₁,f, which is the charge on its faces for a stretch in the plane, is up to 0.17 C/m² in size, with the film's normal along (x, y, z) = (0.81, 0.00, 0.58). With that normal, e₃₁,f is +0.17 C/m² for a stretch along (x, y, z) = (−0.58, 0.00, 0.81), against +0.06 for one across that. Of the +0.17, +0.58 comes from the electrons with the atoms held, and −0.41 from the atoms' shifts, to which the vibration at 271 cm⁻¹ (51% Ga and 49% As, by kinetic energy) gives −0.28. The harvesting figure e₃₁,f²/ε is up to 0.28 GPa, with the normal along (x, y, z) = (0.81, 0.00, 0.59), where the film's relative permittivity is 12.4.", "In size, the largest longitudinal d is 2.6 pC/N, along (x, y, z) = (0.82, 0.00, 0.58). The largest voltage coefficient g of a plate with electrodes on its faces, which is d over the free crystal's permittivity, both along its normal, is 23.2 mV m/N, along (x, y, z) = (0.80, 0.00, 0.59). The largest shear coefficient of any cut is 5.3 pC/N in size, with the field along a, and the shear in a plane that contains the field. The hydrostatic coefficient, which is the polarisation that an equal pressure on all sides gives, is 1.2 pC/N in size. For a field along the polar axis, in whichever sense gives the larger result, the least of the three principal strain coefficients is −0.1 pC/N. That is no further from zero than its error of 0.8 pC/N, so its sign isn't settled.", "The electrons' and the atoms' parts largely cancel, so e and the figures that follow from it are rough.", "The remaining notes are on the crystal's structure and ground state.", "At its size, the gap in r²SCAN+rVV10 is typically 20 to 40% too narrow, by our tests, and can be under half the real one."]}, "run_times": {"this_property": ["r²SCAN+rVV10 finite-difference Γ-point phonons with their ground state (11 atoms, 100 k-points): 1.9 min on 16 vCPUs (AMD EPYC).", "r²SCAN DFPT permittivity and Born charges with their ground state (11 atoms, 100 k-points, further k-points of its own for the field's response): 2.4 min on 4 vCPUs (AMD EPYC 9R45).", "r²SCAN+rVV10 single point with Berry-phase polarisation, 7 runs (11 atoms, 384 k-points): 21 to 28 s each on 16 vCPUs (AMD EPYC), summing to 3.0 min.", "Together these used 87 vCPU-minutes."]}}